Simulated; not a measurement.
{"material": "Pm-3m ScPt₃(111) on P6₃/mmc V₂AlC(0001)", "family": "joints between two conductors", "design": {"substrate": "V2AlC", "film": "ScPt3", "fit": 1}, "method": "One abrupt interface between two stoichiometric slabs in vacuum, at 0 K, with the film strained to the substrate. Indices are on the axes of each space group's standard setting. Each crystal was relaxed beforehand in r²SCAN+rVV10 in VASP. The learned potential PET-MAD ranked its faces and endings, and with D3 chose the arrangement, and but for magnetic metals and some other magnets set the film's thinning and inner displacements and each slab's far face, which DFT holds as they are. r²SCAN+rVV10 in our DFT code (PAW, 480 eV, dipole correction) relaxed up to 6 Å on each side of the interface, and the same atoms of each slab alone, for up to three pairs of endings. The values are those of the pair with the highest work of separation less the cost of its two cuts, which is the potential's less what the bare slabs gain in DFT.", "check_against_measurements": {"summary": "The works were compared with published values for 30 pairs. The 6 pairs of solid elements, whose values rest on estimated surface energies, were 0.27 J/m² off (root mean square), but the 24 of a metal on a carbide, nitride or boride, mostly measured as liquid drops and then raised by 28% (the median by which the solid metals' calculated surface energies exceed their liquids' measured surface tensions), were 1.3 J/m² too high on average, and their differences hardly beat predicting none (1.15 against 1.26 J/m²). The work functions of 41 faces, nearly all of elements, were 0.31 eV off, and 0.11 eV too low on average. Works between other compounds, and the distance, are unchecked. About a fifth of the library was added after this comparison: most of its magnets, ordered alloys and semimetals, every crystal of over 24 atoms, and those with Pr, Nd or a noble gas.", "properties": {"work of separation": {"bar": "missed, with an error in a change of 1.18 J/m², against a bar of 0.45 and 1.44 for predicting no change", "least_change_taken_as_resolved": "1.45 J/m²"}, "contact potential": {"bar": "missed, with an error in a change of 0.41 eV, against a bar of 0.30 and 0.82 for predicting no change", "least_change_taken_as_resolved": "0.45 eV"}}}, "warnings": ["Nothing tests how far the two crystals would react in time, or whether this interface could be grown. Other faces, endings or oxygen contents can give very different values."], "substrate": {"formula": "V2AlC", "space_group": "P6_3/mmc", "lattice_lengths_A": [2.88, 2.88, 13.097], "face": "(0001)", "cells_in_the_ending": 1, "outer_planes_before_relaxing": "V, C at 1.1 Å, V at 2.3 Å", "on_the_relaxed_bare_face": "each element's outermost atom lies at a depth of 0.0 Å for V, 1.0 Å for C and 4.4 Å for Al", "bare_work_function_eV": 4.91}, "film": {"formula": "ScPt3", "space_group": "Pm-3m", "lattice_lengths_A": [3.973, 3.973, 3.973], "face": "(111)", "cells_in_the_ending": 1, "outer_planes_before_relaxing": "ScPt₃, ScPt₃ at 2.3 Å", "on_the_relaxed_bare_face": "each element's outermost atom lies at a depth of 0.0 Å for Sc and 0.0 Å for Pt", "note": "The lattice lengths are the unstrained crystal's, and the bare levels the strained film's.", "bare_work_function_eV": 4.83}, "fit": "1 cell of ScPt₃(111) on 4 of V₂AlC(0001), with [1-10] along [11-20], in 28.7 Å² and 56 atoms; the film is strained by +2.5% and +2.5% in the plane and −1.6% along its normal", "values": {"work_of_separation_J_per_m2": 5.52, "shortest_distance_across_A": 2.64, "contact_potential_eV": -0.08}, "standard_errors": {}, "definitions": {"work_of_separation_J_per_m2": "The energy to part the interface into two relaxed slabs, with the film still strained.", "shortest_distance_across_A": "The shortest distance between an atom of the substrate and one of the film.", "contact_potential_eV": "The film's work function less the substrate's, on the bare faces that join."}, "search": ["the learned potential PET-MAD, with D3's dispersion, relaxed 32 placings of 2 pairs of endings, and has a work of separation of 5.84 J/m² for this one", "V₂AlC ends, before relaxing and in one cell of its face, in V, C at 1.1 Å, V at 2.3 Å", "ScPt₃ ends, before relaxing and in one cell of its face, in ScPt₃, ScPt₃ at 2.3 Å"], "other_endings": ["in the same DFT with V₂AlC ending in Al, V at 2.1 Å, which ranks 0.62 J/m² behind: contact potential +0.58 eV and work of separation 4.94 J/m², with a bare work function of 4.25 eV for V₂AlC and Pt–Al nearest across (its joined cell's furthest atom, of Sc, moved 0.26 Å)"], "bonding": "shortest distance across 2.64 Å (Pt–V, the film's atom first); contacts within 1.17 times their covalent radii and 0.7 Å of both atoms' shortest: Pt–V 31.3 per nm² at 2.64–2.73 Å, Sc–V 10.4 per nm² at 2.98 Å", "structure": {"cell_A": [[5.759, 0.0, 0.0], [-2.88, 4.988, 0.0], [0.0, 0.0, 38.4]], "symbols": "Al V C V Al V C V Al V C V Al V C V Al V C V Al V C V Al V C V Al V C V Sc Pt Pt Pt Sc Pt Pt Pt Sc Pt Pt Pt Sc Pt Pt Pt Sc Pt Pt Pt Sc Pt Pt Pt", "substrate_atoms": 32, "positions_from_the_learned_potential_A": [[0.0, 1.67, 6.96], [1.44, 0.83, 9.16], [0.0, 0.0, 10.29], [0.0, 1.67, 11.42], [1.44, 0.83, 13.57], [0.0, 1.67, 15.72], [2.88, 4.99, 16.84], [1.43, 0.82, 17.95], [-1.44, 4.16, 6.96], [0.0, 3.33, 9.16], [-1.44, 2.5, 10.29], [-1.44, 4.16, 11.42], [0.0, 3.33, 13.57], [-1.43, 4.15, 15.72], [4.32, 2.49, 16.85], [0.0, 3.32, 17.98], [2.88, 1.67, 6.96], [4.32, 0.83, 9.16], [2.88, 0.0, 10.29], [2.88, 1.67, 11.42], [4.32, 0.83, 13.57], [2.88, 1.66, 15.73], [0.0, 4.98, 16.85], [4.33, 0.82, 17.95], [1.44, 4.16, 6.96], [2.88, 3.33, 9.16], [1.44, 2.5, 10.29], [1.44, 4.16, 11.42], [2.88, 3.33, 13.57], [1.44, 4.15, 15.72], [1.44, 2.49, 16.85], [2.88, 3.34, 17.95], [-0.01, 3.32, 31.44], [1.39, 0.81, 31.43], [4.35, 0.8, 31.43], [2.87, 3.37, 31.43], [2.87, 4.98, 29.23], [4.32, 2.49, 29.2], [1.43, 2.49, 29.2], [-0.01, 4.98, 29.2], [2.87, 1.66, 26.96], [1.43, 4.15, 26.96], [-1.45, 4.15, 26.96], [-0.01, 1.66, 26.96], [-0.01, 3.32, 24.71], [1.43, 0.82, 24.71], [4.31, 0.82, 24.71], [2.87, 3.32, 24.71], [2.88, 4.98, 22.44], [-1.43, 2.5, 22.46], [1.42, 2.5, 22.46], [-0.0, 4.97, 22.46], [2.87, 1.66, 20.4], [1.4, 4.13, 20.1], [-1.41, 4.13, 20.1], [-0.0, 1.69, 20.1]], "relaxed_positions_A": [[0.0, 1.67, 6.96], [1.44, 0.83, 9.16], [0.0, 0.0, 10.29], [0.0, 1.67, 11.42], [1.44, 0.83, 13.57], [-0.0, 1.67, 15.73], [2.88, 4.99, 16.85], [1.43, 0.82, 17.93], [-1.44, 4.16, 6.96], [0.0, 3.33, 9.16], [-1.44, 2.5, 10.29], [-1.44, 4.16, 11.42], [0.0, 3.33, 13.57], [-1.44, 4.15, 15.73], [4.32, 2.49, 16.85], [0.0, 3.32, 17.99], [2.88, 1.67, 6.96], [4.32, 0.83, 9.16], [2.88, 0.0, 10.29], [2.88, 1.67, 11.42], [4.32, 0.83, 13.57], [2.88, 1.66, 15.72], [0.0, 4.99, 16.85], [4.33, 0.82, 17.94], [1.44, 4.16, 6.96], [2.88, 3.33, 9.16], [1.44, 2.5, 10.29], [1.44, 4.16, 11.42], [2.88, 3.33, 13.57], [1.43, 4.15, 15.73], [1.45, 2.49, 16.85], [2.88, 3.34, 17.93], [0.0, 3.32, 31.44], [1.4, 0.81, 31.43], [4.36, 0.8, 31.43], [2.88, 3.37, 31.43], [2.88, 4.98, 29.23], [4.33, 2.49, 29.2], [1.44, 2.49, 29.2], [0.0, 4.98, 29.2], [2.88, 1.66, 26.96], [1.44, 4.15, 26.96], [-1.43, 4.15, 26.96], [0.0, 1.66, 26.96], [0.0, 3.32, 24.71], [1.44, 0.83, 24.71], [4.32, 0.83, 24.71], [2.88, 3.32, 24.71], [2.88, 4.98, 22.46], [-1.42, 2.5, 22.46], [1.42, 2.5, 22.46], [0.0, 4.96, 22.46], [2.88, 1.66, 20.4], [1.41, 4.13, 20.08], [-1.41, 4.13, 20.08], [0.0, 1.7, 20.08]], "largest_force_eV_per_A": 0.032}, "run_times": ["structure search with the learned potential PET-MAD and D3 (56 atoms): 94 s on 16 vCPUs (Intel Xeon).", "r²SCAN+rVV10 relaxation of a slab in our DFT code, 5 runs (24 to 56 atoms): 24 to 166 s each on 16 vCPUs (AMD EPYC, Intel Xeon).", "r²SCAN+rVV10 single point of a slab in our DFT code, 5 runs (24 to 56 atoms): 9 to 114 s each on 16 vCPUs (AMD EPYC, Intel Xeon)."]}